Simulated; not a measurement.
{"formula": "K4HF3", "space_group": "Pm-3m", "property": "relaxed structure and formation energy", "method": {"name": "r²SCAN", "program": "dft", "known_error": "On oxides and halides in our tests, it missed measured formation enthalpies by 0.07 eV per atom and volumes by 1% on average. Its competing phases and elements may have used any of our builds. Put on one zero, their energies agreed within 0.13 meV per atom in nine of ten, but about one magnetic run in fifty ended in another state."}, "notes": ["A learned potential took the relaxation's first steps, and DFT finished it. No distortion of lower symmetry was looked for, except any that an order of spins or orbitals brings, so the crystal may be unstable against one.", "The hull is built from a list of measured and predicted phases of these elements, in the same method. Most of those were relaxed by a learned potential and then loosely by DFT, which in a few left the potential's cell as it was.", "A label such as K1 counts that element's sites, in the structure's order.", "The formation energy is relative to bcc K, H₂ molecules and F₂ molecules.", "Our list of phases has no other structure of this formula, so none was compared.", "The gap in r²SCAN is typically 20 to 30% too narrow, by our tests."], "structure": {"cell": {"a": 5.374}, "sites": [["K", "1a", 0, 0, 0], ["K", "3c", 0, 0.5, 0.5], ["H", "1b", 0.5, 0.5, 0.5], ["F", "3d", 0.5, 0, 0]], "relaxed_in": "r²SCAN", "before_relaxation": {"source": "a calculated one from the Alexandria database", "space_group": "Pm-3m", "cell": {"a": 5.459}, "sites": [["K", "1a", 0, 0, 0], ["K", "3c", 0, 0.5, 0.5], ["H", "1b", 0.5, 0.5, 0.5], ["F", "3d", 0.5, 0, 0]]}}, "values": {"formation_energy_eV_per_atom": -2.263, "energy_above_hull_meV_per_atom": 6, "cohesive_energy_eV_per_atom": 3.31, "band_gap_eV": 4.69, "gap_is_direct": false, "least_direct_gap_eV": 5.34, "density_g_per_cm3": 2.29, "volume_Å3_per_atom": 19.4, "magnetic_order": "none", "dimensions_of_bonding": 3, "is_polar": false, "nearest_neighbours_Å": {"K–F": 2.69, "K–H": 2.69}, "neighbours": {"K1": "6 F at 2.69 Å [KF₆ octahedron]", "K2": "2 H at 2.69 Å and 4 F at 2.69 Å [KH₂F₄ octahedron]", "H": "6 K at 2.69 Å", "F": "6 K at 2.69 Å"}, "shortest_distances_of_other_pairs_Å": {"K–K": 3.8}, "lowest_mixture_of_other_formulas": [{"formula": "KF", "space_group": "Fm-3m", "share_of_atoms": 0.75, "formation_energy_eV_per_atom": -2.929, "structure_is_from": "the Materials Project"}, {"formula": "KH", "space_group": "Fm-3m", "share_of_atoms": 0.25, "formation_energy_eV_per_atom": -0.292, "structure_is_from": "the Materials Project"}], "energy_above_that_mixture_meV_per_atom": 6}, "notes_on_the_results": {"notes": ["The relaxed crystal is itself among the listed phases, one from Alexandria.", "No moments survive from a start with parallel spins.", "The band gap is indirect, from R to Γ. The least direct gap lies at R."]}, "run_times": {"relaxation_and_ground_state": ["The learned potential PET-MAD, first guess at the structure, which DFT may not use (8 atoms): 15 s on 4 vCPUs (AMD EPYC).", "r²SCAN single point, 2 runs (8 atoms): 6 s (256 k-points) and 10 s (54 k-points, spin-polarised) on 4 vCPUs (Intel Xeon).", "r²SCAN relaxation (8 atoms, 54 k-points, 2 steps): 9 s on 4 vCPUs (Intel Xeon).", "r²SCAN single point with band energies, 2 runs (8 atoms, 54 k-points): 9 s (bands at 36 k-points) and 9 s (bands at 12 k-points) on 4 vCPUs (Intel Xeon).", "Together these used 3.9 vCPU-minutes."]}}